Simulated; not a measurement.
{"formula": "BeSnAsP", "space_group": "I2_12_12_1", "property": "pair of antisites", "of": {"defect": "Be and Sn on each other's sites", "charge": 0}, "method": {"name": "r²SCAN supercell, relaxed in a fixed cell", "program": "dft", "known_error": "It wasn't checked against measurement; in our tests larger cells changed it by up to 0.52 eV, and may change it by more where the two atoms aren't neighbours or leave their sites."}, "notes": ["Two nearby atoms of unlike elements, from among As, Be and Sn, were exchanged in a supercell of 64 atoms that repeats every 11.0 Å, and all atoms were relaxed in the fixed cell.", "Only the neutral defect was calculated, though in a crystal with a gap a charged one may cost less.", "The values leave out spin–orbit coupling."], "structure": {"cell": {"a": 5.509, "b": 5.508, "c": 11.087}, "sites": [["Be", "4c", 0, 0.25, 0.1321], ["Sn", "4c", 0, 0.25, 0.6268], ["As", "4b", 0.25, 0.443, 0], ["P", "4a", 0.2026, 0, 0.25]], "relaxed_in": "r²SCAN", "starting_structure": "a calculated one from the Open Quantum Materials Database"}, "values": {"energy_to_exchange_two_nearby_atoms_eV": 0.99}, "ground_state": {"method": "r²SCAN", "program": "dft", "energy_above_hull_meV_per_atom": 8, "magnetic_order": "none"}, "notes_on_the_results": {"notes": ["The cheapest pair is Be–Sn (3.90 Å), whose exchange takes 0.99 eV.", "The mean distance to the atoms that were nearest to each site goes from 2.24 to 2.55 Å with Sn on Be's site (2 As and 2 P) and from 2.57 to 2.27 Å with Be on Sn's site (2 As and 2 P).", "The crystal's gap in r²SCAN is 0.99 eV, and the swap leaves no level deep in it, and no free electrons or holes.", "A learned potential (PET-OMat) gave DFT its first guesses, and found no other low minimum by pushing the atoms around this pair, leaving aside any in which it goes back. Also relaxed: Be–Sn (3.98 Å), 0.02 eV higher; Be–Sn (3.84 Å), 0.05 eV higher. Further pairs were relaxed only with that potential, which puts As–Sn (2.59 Å) and As–Be (2.27 Å) higher, though it can misrank them.", "The remaining notes are on the crystal's structure and ground state.", "At its size, the gap in r²SCAN is typically 20 to 40% too narrow, by our tests, and can be under half the real one."]}, "run_times": {"this_property": ["The learned potential PET-OMat, relaxations of a supercell with an antisite pair (64 atoms, 5 defect positions): 39 s on 16 vCPUs (AMD EPYC).", "r²SCAN relaxation in a fixed cell, 4 runs (64 atoms, 6 k-points): from 37 s (5 steps) to 55 s (4 steps) on 16 vCPUs (Intel Xeon), summing to 2.9 min.", "r²SCAN single point, 10 runs: from 13 s (8 atoms, 288 k-points) to 1.7 min (64 atoms, 36 k-points) on 16 vCPUs (Intel Xeon), summing to 10 min.", "r²SCAN single point (8 atoms, 48 k-points): 9 s on 4 vCPUs (Intel Xeon).", "Together these used 3.7 vCPU-hours.", "Its runs, timed or not, include those on the perfect crystal."]}}